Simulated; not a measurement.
{"formula": "Rb3NdAc2S6", "space_group": "C2/m", "property": "band gap", "method": {"name": "HSE06, without phonons or spin–orbit coupling", "program": "our DFT code", "known_error": "In our tests on six semiconductors with 4f electrons in the core, HSE06's gap was narrower than the measured one, mostly an edge of absorption, by 0.35 eV on average and by up to 0.6."}, "notes": ["Real 4f levels can lie within the gap, and absorb light below it.", "The gap with spin–orbit coupling isn't calculated, since our PAW files with 4f electrons in the core are only scalar-relativistic.", "Spin–orbit coupling, which is left out, may narrow this gap.", "Coordinates of k are in the reciprocal axes of the conventional cell.", "The remaining notes are on the crystal's structure and ground state.", "Nd is calculated as trivalent, with its 4f electrons held in the core, so their moment and levels are left out. Its PAW file is pslibrary's, regenerated with an added f projector that was set by agreement with VASP."], "structure": {"cell": {"a": 7.544, "b": 13.066, "c": 8.032, "beta": 108.26}, "sites": [["Rb", "2a", 0, 0, 0], ["Rb", "4g", 0, 0.3329, 0], ["Nd", "2d", 0, 0.5, 0.5], ["Ac", "4h", 0, 0.1666, 0.5], ["S", "4i", 0.2463, 0, 0.7043], ["S", "8j", 0.2291, 0.339, 0.7045]], "relaxed_in": "r²SCAN+rVV10", "starting_structure": "a calculated one from the Alexandria database"}, "values": {"band_gap_eV": 3.54, "gap_type": "indirect", "valence_top_at": "Γ", "conduction_bottom_at": "zone-boundary point k = (0, 1, 0)", "least_direct_gap_eV": 3.68, "least_direct_gap_at": "zone-boundary point k = (0, 1, 0)", "band_gap_with_spin_orbit_eV": null}, "ground_state": {"method": "r²SCAN+rVV10", "program": "our DFT code", "energy_above_hull_meV_per_atom": 5, "band_gap_eV": 2.95, "magnetic_order_without_4f_moments": "none"}, "run_times": {"this_property": ["Our DFT code, HSE06 single point with band energies (12 atoms, 3×3×3 k-mesh, bands at 7 k-points): 2.1 min on 32 vCPUs (AMD EPYC)."]}}